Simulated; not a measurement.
{"formula": "HfTi2AlN", "space_group": "P4/mmm", "property": "electric field gradients and quadrupole couplings", "method": {"name": "r²SCAN", "program": "dft", "known_error": "In our tests on 74 crystals, none a known magnet or with a U, 83 quadrupole couplings lay typically 10% from the measured ones, but small ones can be far off, and in four salts with nearly degenerate d orbitals Fe's Mössbauer splittings were mostly 1.6 to 3 times too large."}, "notes": ["The gradients are for atoms at rest. Vzz is the tensor's principal value of largest size. A coupling is the size of eQVzz/h, for the isotope's tabulated quadrupole moment Q (Stone, IAEA, INDC(NDS)-0833, 2021).", "Spin–orbit coupling is left out, which can move the gradients at and beside Hf. In our tests it moved some heavy elements' by next to nothing, and Bi's in Bi₂Se₃ by over half.", "The gradients are those of the magnetic state, whose order, uneven filling of the orbitals or slight distortion can give a site a gradient or an asymmetry that the structure's symmetry forbids. Where it makes a site's atoms differ, the largest is given. An NQR line leaves out the hyperfine field of that order, which would split it."], "caution": "Some of these results are doubtful; see the notes after them.", "structure": {"cell": {"a": 4.08, "c": 4.482}, "sites": [["Hf", "1a", 0, 0, 0], ["Ti", "2e", 0, 0.5, 0.5], ["Al", "1c", 0.5, 0.5, 0], ["N", "1b", 0, 0, 0.5]], "relaxed_in": "r²SCAN", "starting_structure": "a calculated one from the Alexandria database"}, "values": {"sites": {"Hf": {"Vzz_1e21_V_per_m2": -27.2, "asymmetry": 0.02, "isotope": "177Hf", "quadrupole_coupling_size_MHz": 2216, "highest_NQR_line_MHz": 475}, "Ti": {"Vzz_1e21_V_per_m2": -9.23, "asymmetry": 0.32, "isotope": "49Ti", "quadrupole_coupling_size_MHz": 55.1, "highest_NQR_line_MHz": 11.7}, "Al": {"Vzz_1e21_V_per_m2": 0.86, "asymmetry": 0.04, "Vzz_axis": "along c", "isotope": "27Al", "quadrupole_coupling_size_MHz": 3.05, "highest_NQR_line_MHz": 0.915}, "N": {"Vzz_1e21_V_per_m2": 1.67, "asymmetry": 0.02, "isotope": "14N", "quadrupole_coupling_size_MHz": 0.826, "highest_NQR_line_MHz": 0.623}}}, "ground_state": {"method": "r²SCAN", "program": "dft", "energy_above_hull_meV_per_atom": 77, "magnetic_order": "antiferromagnetic"}, "notes_on_the_results": {"notes": ["By Löwdin's projections, Al's p orbital along the axis of Vzz holds 0.88 electrons, and the two across it 0.89 each on average. These counts move charge from anions to cations, so they compare only between sites with like neighbours, and to about 0.03 electron. In our tests an imbalance of under 0.2 electron followed the gradient poorly.", "At Hf, Ti and N, a coarser mesh of k-points may change the gradient by up to a quarter, or by 0.04 × 10²¹ V/m² where it is small.", "The remaining notes are on the crystal's structure and ground state.", "Only some starts reach its moments, and DFT often gives such a metal moments that the real one lacks, so this one's may not be real."]}, "run_times": {"this_property": ["r²SCAN single point with electric field gradients, 2 runs (10 atoms, spin-polarised): 61 s (1,296 k-points) and 71 s (2,592 k-points) on 16 vCPUs (AMD EPYC).", "r²SCAN single point (10 atoms, 576 k-points, spin-polarised): 28 s on 16 vCPUs (AMD EPYC).", "Together these used 43 vCPU-minutes."]}}